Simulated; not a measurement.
{"formula": "CaAgBi", "space_group": "Pnma", "property": "electric field gradients and quadrupole couplings", "method": {"name": "r²SCAN+rVV10", "program": "dft", "known_error": "In our tests on 74 crystals, 83 quadrupole couplings of various elements lay typically 10% from the measured ones, and within 25% four times in five, though small ones can be far off."}, "notes": ["The gradients are for atoms at rest. Vzz is the tensor's principal value of largest size. A coupling is the size of eQVzz/h, for the isotope's tabulated quadrupole moment Q (Stone, IAEA, INDC(NDS)-0833, 2021, and for Bi arXiv:2503.19488). The gradients are calculated with harder PAW data than usual, which can change the gradients at elements other than Bi by about a tenth.", "Spin–orbit coupling is left out, which can move the gradients at and beside Bi. In our tests it moved some heavy elements' by next to nothing, and Bi's in Bi₂Se₃ by over half.", "The remaining notes are on the crystal's structure and ground state.", "The ground state's two gaps alone don't show whether spin–orbit coupling has inverted the bands."], "caution": "The crystal's structure or ground state is in some doubt; see the notes after the results.", "values": {"sites": {"Ca": {"Vzz_1e21_V_per_m2": 0.66, "asymmetry": 0.43, "isotope": "43Ca", "quadrupole_coupling_size_MHz": 0.649, "highest_NQR_line_MHz": 0.136}, "Ag": {"Vzz_1e21_V_per_m2": -1.93, "asymmetry": 0.47}, "Bi": {"Vzz_1e21_V_per_m2": 38.7, "asymmetry": 0.45, "Vzz_axis": "at 52° to its shortest bond (to Ag)", "isotope": "209Bi", "quadrupole_coupling_size_MHz": 395, "highest_NQR_line_MHz": 64.8}}}, "structure": {"cell": {"a": 7.822, "b": 4.629, "c": 8.654}, "sites": [["Ca", "4c", 0.0281, 0.25, 0.1947], ["Ag", "4c", 0.1259, 0.25, 0.5593], ["Bi", "4c", 0.2489, 0.25, 0.8817]], "relaxed_in": "r²SCAN+rVV10", "starting_structure": "a calculated one from the Open Quantum Materials Database"}, "ground_state": {"method": "r²SCAN+rVV10", "program": "dft", "energy_above_hull_meV_per_atom": 10, "magnetic_order": "none"}, "notes_on_the_results": {"notes": ["By Löwdin's projections, Bi's p orbital along the axis of Vzz holds 1.32 electrons, and the two across it 1.44 each on average. These counts move charge from anions to cations, so they compare only between sites with like neighbours, and to about 0.03 electron. In our tests an imbalance of under 0.2 electron followed the gradient poorly.", "The remaining notes are on the crystal's structure and ground state.", "The crystal lies 10 meV per atom above another structure of this formula, one from the Materials Project in space group P6_3mc.", "The ground state's bands, in r²SCAN+rVV10, touch or overlap only slightly, and that functional can close a real gap."]}, "run_times": {"this_property": ["r²SCAN+rVV10 single point with electric field gradients (12 atoms, 128 k-points, 800 eV cutoff): 61 s on 4 vCPUs (Intel Xeon).", "r²SCAN+rVV10 single point (12 atoms, 128 k-points): 32 s on 4 vCPUs (Intel Xeon).", "Together these used 6.2 vCPU-minutes."]}}